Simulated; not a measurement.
{"subject": "Diffusion of one In adatom on bare θ-TaN(0001), ending in Ta", "series": ["Adatoms on bare θ-TaN(0001), ending in Ta, in which the adatom changes", "In adatoms on bare faces of compounds and semiconductors, in which the substrate changes"], "substrate": "The cell has Ta₄₈N₃₆ and one adatom, in 10.15 × 10.15 Å at 120°, and is 24.1 Å high. The slab was cut from the bulk crystal, with 7 atomic layers, and Ta outermost on both sides. The lowest 3 are held at the bulk's places. Its lattice constants are r²SCAN+rVV10's. θ-TaN has the structure of WC, and isn't the usual hexagonal phase, ε. Barrier films are mostly cubic or amorphous. The clean slab was relaxed in each semilocal method, also from one random shake, which found nothing lower by over 0.02 eV.", "method": {"rev-vdW-DF2": "Plane-wave PAW in the DFT code, with a cutoff of 510 eV (the middle of a smooth one), 3 × 3 k-points centred on Γ, Gaussian smearing of 0.15 eV extrapolated to zero, and a dipole correction. Sites and saddles were run without spin, unless a test of each found a lower magnetic state. Each site and saddle is converged to 0.03 eV/Å on DFT's own forces, and each saddle's DFT curvature along its path is negative or nearly zero, unless a doubt says otherwise. Forces had an SCF tolerance of 1e-6 eV an atom, which is looser than the default. Each energy had the default, and the program's search for lower electronic states. In a magnetic slab that search keeps the order of the slab's moments.", "r²SCAN+rVV10": "Converged in the same way in the same cell, with a cutoff of 510 eV. rev-vdW-DF2's points didn't give its barriers, so it had a search of its own, from those paths.", "RPBE": "Converged in the same way in the same cell, with a cutoff of 510 eV. Its points began at rev-vdW-DF2's, and it had no search of its own for other sites or paths.", "search": "The learned potential PET-MAD-S v1.6.0 and then PET-OMAD-S v1.0.0, corrected to this case's 45 rev-vdW-DF2 points, proposed the structures. From 6 unlike places it found 2 sites and traced 2 paths between sites. Exchange with the surface's atoms isn't covered. Every energy here is DFT's, but which sites a saddle joins, and the stability of each point in other directions, rest on that corrected potential.", "left_out": "The energies have no zero-point or thermal part, and no spin–orbit coupling. The cell is neutral, and the surface has no defects but those named."}, "known_errors": ["Against 87 measured barriers on flat faces, mostly of metals, r²SCAN+rVV10's median error is 26% (0.08 eV), more often too high than too low, which misses our mark of 20%. Between cases that share an adatom or a substrate and differ by over 0.1 eV, it has the right order in 169 of 186 pairs, with a mean error of 47% of the mean difference. The measurements have errors too, and those of different laboratories sometimes differ severalfold. Only 9 of them aren't on metals (Ge(001), Si(001), TiO2(110), graphene), and there the median error is 31% (0.09 eV), or 26% in PBEsol.", "Against 26 measured adsorption energies of metal atoms, nearly all on metals, r²SCAN+rVV10's median error is 26% (0.53 eV; always guessing the measured median gives 15%), and it binds too strongly in 21. That misses our mark of 10%.", "A harder search from other starts, begun on another potential, was made for 19 random cases of this sort (4 slower ones, on the less symmetric faces above all, had not ended, and may do worse). It changed 1 of 18 barriers by over 0.03 eV (+0.12 eV), and 3 more had a value in only one of the searches. Rearranged structures are only met by chance, and it met one over 0.1 eV below the usual search's lowest in 4 of those cases. In one its lowest site was 0.1 eV (3%) lower.", "Thicker or wider slabs of this sort weren't tried with an adatom."], "meanings": "An adsorption energy is from the clean slab and the free atom, and is negative where the atom binds. A barrier for hopping is the highest saddle on the lowest route that was found from the adatom's lowest site to a copy of it, less that site's energy. A structure counts as rearranged, and not as a site, if an atom of the slab has left its place, or if the adatom lies over 2 Å below where it would touch the slab from above (by covalent radii).", "doubts": ["Some of these results are doubtful; see the notes after them."], "energies_eV": {"barrier for hopping, in the easiest direction": {"rev-vdW-DF2": 0.08, "r²SCAN+rVV10": 0.11, "RPBE": 0.067}, "adsorption energy": {"rev-vdW-DF2": -3.081, "r²SCAN+rVV10": -3.477, "RPBE": -2.649}}, "agreement_between_methods": ["The barrier for hopping spans 0.043 eV among these 3 methods, or 50% of their mean size.", "The adsorption energy spans 0.828 eV among these 3 methods, or 27% of their mean size.", "They agree on the sign of each energy that more than one of them gives."], "rates_per_second": {"about": "At 25, 100, 250 and 400 °C, for crossing one copy of that saddle from the site that its barrier counts from, by transition-state theory with no tunnelling or recrossing. Every method takes rev-vdW-DF2's prefactors, which treat the adatom alone, on a held slab, as a quantum harmonic oscillator. The prefactors haven't been checked against measurements, and an error of 0.1 eV in a barrier changes a rate 49-fold at 25 °C and 5.6-fold at 400 °C.", "hopping, in the easiest direction": {"prefactor": "1.4e12, 1.4e12, 1.4e12, 1.4e12 (from vibrations of 1.2, 1.2 and 2.5 THz at the site, and 1.1 and 2.3 THz across the saddle)", "note": "The barrier is under 3 kT from 25 °C in RPBE, and from 100 °C in rev-vdW-DF2, and from 250 °C in r²SCAN+rVV10. The motion is then no longer by separate hops, and the rate is only a scale.", "rev-vdW-DF2": "6.1e10, 1.1e11, 2.3e11, 3.5e11", "r²SCAN+rVV10": "1.9e10, 4.5e10, 1.2e11, 2.1e11", "RPBE": "1.0e11, 1.7e11, 3.1e11, 4.3e11", "fastest_over_slowest": "5.3, 3.8, 2.6, 2.1"}}, "routes_in_rev-vdW-DF2": {"barrier for hopping, in the easiest direction": "Routes of this height span the whole plane. On the corrected potential one of them has 2 moves, of 1.7 and 1.6 Å, and advances by (0.0, -2.9) Å."}, "sites_and_saddles_in_rev-vdW-DF2": {"lowest site": {"nearest_neighbours_A": "3 Ta at 3.01", "height_over_the_clean_slab's_outermost_atom_A": 2.47, "most_displaced_atom_of_the_slab": "Ta, by 0.02 Å", "adatom's_Bader_charge_e": 0.08, "adatom's_Hirshfeld_moment_muB": 0.0, "change_in_the_work_function_eV": -0.39, "atoms_around_the_adatom_A": "In 0.00 0.00 0.00; Ta 0.86 1.47 -2.48; Ta -1.71 -0.01 -2.48; Ta 0.86 -1.49 -2.48; Ta -1.69 2.92 -2.48; Ta 3.38 -0.01 -2.47; Ta -1.69 -2.93 -2.47"}, "saddle of the hop": {"energy_over_the_lowest_site_eV": 0.08, "nearest_neighbours_A": "2 Ta at 2.97, 1 Ta at 3.50", "height_over_the_clean_slab's_outermost_atom_A": 2.55, "most_displaced_atom_of_the_slab": "Ta, by 0.02 Å", "adatom's_Bader_charge_e": 0.12, "adatom's_Hirshfeld_moment_muB": 0.0, "change_in_the_work_function_eV": -0.36, "adatom's_rough_share_of_the_motion_along_the_path": 0.99, "atoms_around_the_adatom_A": "In 0.00 0.00 0.00; Ta -0.12 -1.48 -2.57; Ta -0.12 1.48 -2.57; Ta 2.40 0.00 -2.55; Ta -2.65 0.00 -2.54; N 0.73 0.00 -4.02"}, "other site 1": {"energy_over_the_lowest_site_eV": 0.044, "nearest_neighbours_A": "3 Ta at 2.99", "height_over_the_clean_slab's_outermost_atom_A": 2.46, "most_displaced_atom_of_the_slab": "Ta, by 0.02 Å", "adatom's_Bader_charge_e": 0.05, "adatom's_Hirshfeld_moment_muB": 0.0, "change_in_the_work_function_eV": -0.33, "atoms_around_the_adatom_A": "In 0.00 0.00 0.00; Ta -0.85 -1.47 -2.46; Ta 1.70 0.00 -2.46; Ta -0.85 1.47 -2.46; N 0.00 0.00 -3.93; Ta 1.68 -2.91 -2.44; Ta -3.37 0.00 -2.44; Ta 1.68 2.92 -2.44"}}, "in_the_other_searches": {"r²SCAN+rVV10": {"lowest site": {"nearest_neighbours_A": "1 Ta at 2.93, 2 Ta at 2.94", "size_of_the_adatom's_moment_muB": 0.26}, "saddle of the easiest hop": {"nearest_neighbours_A": "2 Ta at 2.88, 1 Ta at 3.40", "size_of_the_adatom's_moment_muB": 0.31}}}, "clean_surface": {"work_function_eV": {"rev-vdW-DF2": 5.22, "r²SCAN+rVV10": 5.22, "RPBE": 4.92}, "top_layer's_d_band_centre_from_the_Fermi_level_eV": {"rev-vdW-DF2": {"Ta": 1.27}}, "largest_Hirshfeld_moment_of_an_atom_muB": {"rev-vdW-DF2": 0.0, "r²SCAN+rVV10": 0.32, "RPBE": 0.0}}, "free_atom": {"moment_muB": {"rev-vdW-DF2": 1.0, "r²SCAN+rVV10": 1.0, "RPBE": 1.0}}, "notes_on_the_results": {"doubts": ["For the clean slab, the program warned in r²SCAN+rVV10 that a lower magnetic order may exist.", "For the lowest site and clean slab, the program warned in r²SCAN+rVV10 that it couldn't confirm the electronic state as the lowest.", "The clean slab is magnetic in r²SCAN+rVV10 (up to 0.32 μB on an atom), but not in rev-vdW-DF2 and RPBE. That magnetism may be an error of the functional, which its values then carry."]}, "run_times": ["r²SCAN+rVV10 relaxation of a clean slab (84 atoms): 3,736 s on 16 vCPUs (AMD EPYC).", "rev-vdW-DF2 relaxation of a clean slab, 2 runs (84 atoms): 76 to 416 s each on 16 vCPUs (AMD EPYC).", "search for sites and paths on the learned potential PET-MAD-S v1.6.0 (85 atoms): 97 s on 8 vCPUs (Intel Xeon).", "rev-vdW-DF2 single points that steer the search in the DFT code, 3 runs (85 atoms): 53 to 331 s each on 16 vCPUs (AMD EPYC, AMD EPYC 9755, Intel Xeon).", "search for sites and paths on the learned potential PET-OMAD-S v1.0.0, corrected to the DFT points so far, 8 runs (85 atoms): 109 to 398 s each on 8 vCPUs (AMD EPYC, Intel Xeon).", "rev-vdW-DF2 points that settle a minimum, and its search for lower states, in the DFT code, 2 runs (85 atoms): 539 to 581 s each on 16 vCPUs (AMD EPYC).", "rev-vdW-DF2 points that settle a saddle, and its search for lower states, in the DFT code, 3 runs (85 atoms): 989 to 1,459 s each on 16 vCPUs (AMD EPYC, AMD EPYC 9755, Intel Xeon).", "rev-vdW-DF2 single point of a clean slab, with the search for lower states, in the DFT code (84 atoms): 363 s on 16 vCPUs (AMD EPYC).", "rev-vdW-DF2 states of a free atom in the DFT code (1 atoms): 142 s on 8 vCPUs (AMD EPYC).", "rev-vdW-DF2 single points for the adatom's vibrations in the DFT code, 2 runs (85 atoms): 361 to 385 s each on 16 vCPUs (AMD EPYC 9755, Intel Xeon).", "r²SCAN+rVV10 single point of a clean slab, with the search for lower states, in the DFT code (84 atoms): 2,567 s on 16 vCPUs (AMD EPYC).", "r²SCAN+rVV10 states of a free atom in the DFT code (1 atoms): 201 s on 8 vCPUs (AMD EPYC).", "r²SCAN+rVV10 points that settle a minimum, and its search for lower states, in the DFT code, 2 runs (85 atoms): 6,759 to 8,569 s each on 16 vCPUs (Intel Xeon, Intel Xeon Platinum 8175M).", "r²SCAN+rVV10 points that settle a saddle, and its search for lower states, in the DFT code, 2 runs (85 atoms): 2,198 to 5,654 s each on 16 vCPUs (AMD EPYC 9755, Intel Xeon).", "r²SCAN+rVV10 single points that steer the search in the DFT code (85 atoms): 227 s on 16 vCPUs (AMD EPYC).", "RPBE relaxation of a clean slab, 2 runs (84 atoms): 134 to 441 s each on 16 vCPUs (AMD EPYC).", "RPBE single point of a clean slab, with the search for lower states, in the DFT code (84 atoms): 514 s on 16 vCPUs (AMD EPYC).", "RPBE states of a free atom in the DFT code (1 atoms): 85 s on 8 vCPUs (Intel Xeon).", "RPBE points that settle a minimum, and its search for lower states, in the DFT code, 2 runs (85 atoms): 898 to 1,318 s each on 16 vCPUs (AMD EPYC, Intel Xeon).", "RPBE points that settle a saddle, and its search for lower states, in the DFT code (85 atoms): 2,798 s on 16 vCPUs (AMD EPYC)."]}